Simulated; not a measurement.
{"formula": "NaSrAmWO6", "space_group": "Cm", "property": "Bader charges", "method": {"name": "r²SCAN, with Bader's analysis of the density", "program": "our DFT code", "known_error": "In our tests on over 100 crystals, our DFT code's and VASP's mean charges of an element differed by 0.01 e in the median, and by about 0.3 e at most, in perchlorates, where our DFT code's match a calculation with all the electrons."}, "notes": ["A Bader charge is not an oxidation state: in a salt it's usually smaller, and in an alloy it also counts how the atoms share the space.", "Our own script averages the atoms' charges, and gives any maximum of the density on a bond between two like atoms of a non-metal or metalloid to those atoms.", "The values leave out spin–orbit coupling.", "The remaining notes are on the crystal's structure and ground state.", "Nearly all the compounds of Am from which the hull is built are copies of like elements' compounds, so a missing competing phase is likelier than usual.", "A partly filled 5f shell has several states in r²SCAN, and a calculation can end in one that is up to 0.1 eV per atom above the lowest, with another gap and another ranking of the magnetic orders. An order of the 5f electrons can distort a crystal far more here than it really does: in our tests it strained a cubic one by 3.5%. In our tests against measurement, r²SCAN bound trivalent americium too weakly, by about 0.8 eV for each Am atom, and tetravalent by 0.4. So it can make americium divalent where it really isn't.", "The ground state's moments on americium are the spins alone, without the orbital moments that spin–orbit coupling brings. In trivalent americium, the usual kind, the orbital moment cancels the spin, so americium may really have no moment.", "r²SCAN puts the filled 5f levels of americium too high and the empty ones too low, so the real gap may be much wider than r²SCAN's, as it was by 1.5 to 2 eV in our tests of three dioxides.", "The ground state's two gaps alone don't show whether spin–orbit coupling has inverted the bands.", "With spin–orbit coupling a gap in r²SCAN is usually too narrow, unless the bands are inverted, so it needn't be nearer the real one than the gap without.", "r²SCAN can choose the wrong magnetic order, or give one to a crystal that really has none."], "structure": {"cell": {"a": 9.812, "b": 5.686, "c": 5.777, "beta": 123.88}, "sites": [["Na", "2a", 0, 0, 0], ["Sr", "2a", 0.2467, 0, 0.7337], ["Am", "2a", 0.7516, 0, 0.2777], ["W", "2a", 0.5009, 0, 0.4983], ["O", "2a", 0.2825, 0, 0.1852], ["O", "2a", 0.7185, 0, 0.8416], ["O", "4b", 0.0712, 0.2751, 0.332], ["O", "4b", 0.4419, 0.2488, 0.6496]], "relaxed_in": "r²SCAN", "starting_structure": "a guess, made by putting other elements into another crystal's structure, with its cell estimated from like compounds, by learned potentials and a fit to DFT's volumes"}, "values": {"mean_charges_e": {"Na": 0.87, "Sr": 1.64, "Am": 2.12, "W": 3.11, "O": -1.29}, "mean_basin_volumes_Å3": {"Na": 7.3, "Sr": 16.7, "Am": 18.5, "W": 8.5, "O": 13.8}}, "ground_state": {"method": "r²SCAN", "program": "our DFT code", "energy_above_hull_meV_per_atom": 53, "magnetic_order": "ferromagnetic"}, "notes_on_the_results": {"notes": ["The remaining notes are on the crystal's structure and ground state.", "The crystal's relaxation began in space group F-43m with 10 atoms in the primitive cell, and didn't keep that symmetry."]}, "run_times": {"this_property": ["Our DFT code, r²SCAN single point with Bader charges (10 atoms, 8×8×8 k-mesh, spin-polarised): 1.8 min on 16 vCPUs (Intel Xeon)."]}}